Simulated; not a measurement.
{"formula": "Ba(BF4)(PF6)", "space_group": "P-62m", "property": "Bader charges", "method": {"name": "r²SCAN, with Bader's analysis of the density", "program": "our DFT code", "known_error": "In our tests on over 100 crystals, our DFT code's and VASP's mean charges of an element differed by 0.01 e in the median, and by about 0.3 e at most, in perchlorates, where our DFT code's match a calculation with all the electrons."}, "notes": ["A Bader charge is not an oxidation state: in a salt it's usually smaller, and in an alloy it also counts how the atoms share the space.", "Our own script averages the atoms' charges, and gives any maximum of the density on a bond between two like atoms of a non-metal or metalloid to those atoms.", "The remaining notes are on the crystal's structure and ground state.", "The gap of a halide in r²SCAN is typically 25 to 35% too narrow, by our tests."], "structure": {"cell": {"a": 10.407, "c": 6.171}, "sites": [["Ba", "1a", 0, 0, 0], ["Ba", "2d", "1/3", "2/3", 0.5], ["B", "3g", 0.2486, 0, 0.5], ["P", "3f", 0.5623, 0, 0], ["F", "3f", 0.4098, 0, 0], ["F", "3f", 0.7174, 0, 0], ["F", "6i", 0.1717, 0, 0.3148], ["F", "6k", 0.1264, 0.39, 0.5], ["F", "12l", 0.1276, 0.6276, 0.1861]], "relaxed_in": "r²SCAN", "starting_structure": "a calculated one from the Materials Project"}, "values": {"mean_charges_e": {"Ba": 1.83, "B": 2.53, "P": 4.01, "F": -0.84}, "mean_basin_volumes_Å3": {"Ba": 24.1, "B": 1.0, "P": 2.1, "F": 15.6}}, "ground_state": {"method": "r²SCAN", "program": "our DFT code", "energy_above_hull_meV_per_atom": 0, "magnetic_order": "none"}, "notes_on_the_results": {"notes": ["The basins leave out 5% of the cell, where the density is under 0.001 electrons per bohr³."]}, "run_times": {"this_property": ["Our DFT code, r²SCAN single point with Bader charges (39 atoms, 96 k-points): 38 s on 16 vCPUs (AMD EPYC)."]}}